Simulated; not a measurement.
{"formula": "Na2Tm2B2TeO10", "space_group": "P2_1/c", "property": "dielectric response", "method": {"name": "r²SCAN perturbation theory, at 0 K", "program": "our DFT code", "known_error": "In our tests against measurements, in r²SCAN, electronic permittivities of main-group and closed-shell compounds were typically 4% too high (65 crystals), and static ones under 20 were 4% off (85, mostly measured at room temperature); in oxides with 4f in the core, three electronic ones were within 7% and four static ones under 30 were 1 to 22% off."}, "notes": ["The indices and the reflectance, at normal incidence, hold well below the gap and above the vibrations, and the polarisability is by Clausius and Mossotti's relation. A single permittivity is a mean over directions, and the single index and the reflectance follow from the mean electronic permittivity. The principal indices are listed lowest first, and the birefringence is their spread.", "Tensors have x along a and y in the plane of a and b, and a Born tensor is that of the atom at its site's listed position, with a row for each direction of the field. An element's sites are numbered in the structure's order.", "The listed frequencies are harmonic, at Γ and transverse, with each degenerate set given once. Stability away from Γ wasn't calculated.", "The values leave out spin–orbit coupling.", "The remaining notes are on the crystal's structure and ground state.", "Tm is calculated as trivalent, with its 4f electrons held in the core, so their moment and levels are left out. Its PAW file is pslibrary's, regenerated with an added f projector that was set by agreement with VASP.", "Tm's empty 4f level may really lie below the conduction band, and narrow the gap.", "The gap in r²SCAN is usually too narrow, unless a real 4f level lies inside it.", "The ground state's values with spin–orbit coupling are our DFT code's without it, plus the changes that VASP finds in r²SCAN, since our DFT code can't add it with our PAW files that hold 4f electrons in the core."], "values": {"static_permittivity": 9.48, "electronic_permittivity": 3.17, "ionic_permittivity": 6.3, "refractive_index": 1.78, "principal_refractive_indices": [1.769, 1.778, 1.798], "birefringence": 0.029, "reflectance_below_the_gap": 0.079, "electronic_polarisability_Å3_per_formula_unit": 19.9, "static_permittivity_tensor": [[8.64, 0, -0.36], [0, 9.05, 0], [-0.36, 0, 10.7]], "electronic_permittivity_tensor": [[3.15, 0, 0.04], [0, 3.16, 0], [0.04, 0, 3.22]], "born_charges_e": [{"site": "Na", "mean": 1.13, "tensor": [[1.24, -0.02, -0.01], [0.03, 1.07, 0.04], [-0.03, -0.02, 1.09]]}, {"site": "Tm", "mean": 3.74, "tensor": [[3.64, 0.06, -0.36], [-0.13, 3.81, 0.07], [-0.03, 0.03, 3.78]]}, {"site": "B", "mean": 2.24, "tensor": [[2.72, 1.15, 0.4], [0.74, 1.28, 0.41], [-0.22, 0.37, 2.7]]}, {"site": "Te", "mean": 4.92, "tensor": [[4.24, -0.31, 0.21], [-0.26, 5.21, 0.03], [0.21, 0.11, 5.32]]}, {"site": "O1", "mean": -2.0, "tensor": [[-1.24, 0.09, 0.21], [0.19, -2.29, 0.24], [0.08, 0.32, -2.46]]}, {"site": "O2", "mean": -1.95, "tensor": [[-1.46, -0.36, 0.38], [-0.25, -2.12, 0.21], [0.39, 0.25, -2.26]]}, {"site": "O3", "mean": -1.91, "tensor": [[-2.4, -0.13, 0.42], [-0.15, -1.75, 0.18], [0.48, 0.24, -1.58]]}, {"site": "O4", "mean": -1.75, "tensor": [[-1.57, -0.25, -0.57], [-0.19, -1.18, -0.42], [-0.28, -0.4, -2.51]]}, {"site": "O5", "mean": -1.97, "tensor": [[-3.05, 0.66, -0.57], [0.56, -1.42, 0.24], [-0.49, 0.21, -1.42]]}], "infrared_active_frequencies_cm-1": [72, 74, 90, 108, 111, 134, 135, 157, 159, 169, 171, 182, 183, 194, 194, 242, 243, 270, 272, 276, 285, 290, 297, 309, 324, 370, 378, 386, 401, 402, 408, 414, 417, 482, 487, 616, 617, 640, 649, 654, 676, 700, 714, 715, 768, 946, 947, 1186, 1192, 1366, 1381], "permittivity_that_each_adds": [0.0, 0.05, 0.49, 0.0, 0.16, 0.01, 0.01, 0.41, 0.49, 0.04, 0.06, 0.45, 0.28, 0.01, 0.62, 0.04, 0.23, 0.24, 0.12, 0.03, 0.0, 0.18, 0.33, 0.06, 0.05, 0.13, 0.0, 0.27, 0.0, 0.38, 0.02, 0.0, 0.26, 0.03, 0.14, 0.03, 0.0, 0.19, 0.02, 0.0, 0.01, 0.08, 0.02, 0.03, 0.04, 0.0, 0.02, 0.12, 0.0, 0.02, 0.13], "other_optical_frequencies_cm-1": [101, 104, 112, 137, 140, 142, 145, 150, 152, 160, 162, 169, 185, 189, 218, 221, 250, 269, 279, 289, 304, 313, 317, 321, 355, 367, 385, 387, 401, 406, 485, 517, 595, 615, 618, 648, 650, 657, 712, 729, 745, 746, 961, 963, 1205, 1226, 1356, 1358], "highest_polar_longitudinal_frequency_cm-1": 1469}, "structure": {"cell": {"a": 6.253, "b": 9.816, "c": 6.658, "beta": 103.54}, "sites": [["Na", "4e", 0.4153, 0.1108, 0.83], ["Tm", "4e", 0.1264, 0.6664, 0.0225], ["B", "4e", 0.3373, 0.0999, 0.3725], ["Te", "2a", 0, 0, 0], ["O", "4e", 0.0041, 0.1516, 0.8211], ["O", "4e", 0.1621, 0.6168, 0.3623], ["O", "4e", 0.1959, 0.0611, 0.4904], ["O", "4e", 0.2915, 0.0629, 0.1614], ["O", "4e", 0.4778, 0.6715, 0.0521]], "relaxed_in": "r²SCAN", "starting_structure": "a measured one from the Crystallography Open Database"}, "ground_state": {"method": "r²SCAN", "program": "our DFT code", "energy_above_hull_meV_per_atom": 0, "magnetic_order_without_4f_moments": "none"}, "notes_on_the_results": {"notes": ["Of the 6.30 that the ions add to the mean permittivity, 0.62 comes from the vibration at 194 cm⁻¹ (kinetic energy 37% Te, 25% Tm, 21% O and 15% Na). The lowest vibration that adds 0.1 or more is at 90 cm⁻¹ (39% Tm, 36% Na and 16% O), and adds 0.49. The polar vibrations' mean frequency, weighted by what each adds and taken over inverse squares, is 188 cm⁻¹. That leaves out those under 90 cm⁻¹, which together add only 0.05.", "The lowest optical vibration's kinetic energy is 40% Na, 23% Tm, 20% Te and 16% O, and the highest one's 74% B and 26% O.", "The structure's symmetry forbids piezoelectricity."]}, "run_times": {"this_property": ["Our DFT code, r²SCAN DFPT Γ-point phonons, permittivity and Born charges with their ground state (34 atoms, 24 k-points, 32-point k-mesh for the field's response in a reduced basis): 21 min on 16 vCPUs (AMD EPYC)."]}}